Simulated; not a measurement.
{"formula": "SrMnSbO6", "space_group": "P312", "property": "lattice thermal conductivity", "of": {"temperature_K": 300}, "method": {"name": "the phonons' Boltzmann equation with three-phonon, four-phonon and isotope scattering but none by electrons or spins, and wave-like tunnelling between branches, on forces from r²SCAN+U", "program": "The DFT code, phono3py 4.13 and FourPhonon 1.3, with our own scripts for the force constants", "known_error": "In our test on six metals, against the lattice's part in published calculations that have the electrons' scattering, three came within 15% and three were about 2 to 4 times too high, and four carbides and nitrides that we checked for their high values were 4 to 9 times too high."}, "notes": ["The crystal is taken as perfectly ordered, and any mixing of its elements on one kind of site, as in a solid solution, would usually lower the conductivity, and greatly if their masses differ widely.", "The conductivity is a mean over directions, for the perfect lattice as it is at 0 K, whether or not that survives to this temperature.", "The force constants were fitted to the forces in 158 randomly displaced supercells, without the long-range forces of Born charges, which need a gap.", "The forces are those of the ferromagnetic state that was calculated, at 0 K. Heat that the spins carry is left out, and so is their scattering of phonons. That scattering would lower the lattice's part, above all where the spins are disordered.", "The strongest bonds set the cubic forces' share, which says little of a loosely held atom.", "The carriers' medians are weighted by the heat that each mode carries, and that of the free path needn't be the product of the other two. These medians follow whichever modes still carry the heat, so more scattering can raise them.", "Branches are counted from the lowest at each wavevector.", "The phonons' mesh has 1,089 wavevectors, and a listed mode's share of the heat is that of all its equivalent wavevectors together. The modes nearest Γ also stand for the longer waves that the mesh misses, so their shares, and those of the lowest frequencies, depend on the mesh.", "Tunnelling between branches is in the conductivity, and is left out of the shares of the heat and of the medians.", "The heat capacity and the diffusivity too are the vibrations' alone.", "The supercells' electrons are smeared by 0.2 eV, which weakens any anomaly that comes from the Fermi surface.", "Wavevectors q are in the reciprocal axes of the conventional cell.", "The values leave out spin–orbit coupling.", "The remaining notes are on the crystal's structure and ground state.", "r²SCAN+U can choose the wrong magnetic order, or give one to a crystal that really has none."], "caution": "Some of these results are doubtful; see the notes after them.", "structure": {"cell": {"a": 5.119, "c": 5.425}, "sites": [["Sr", "1a", 0, 0, 0], ["Mn", "1d", "1/3", "2/3", 0.5], ["Sb", "1f", "2/3", "1/3", 0.5], ["O", "6l", 0.0135, 0.3863, 0.2999]], "relaxed_in": "r²SCAN+U (U = 1.7 eV on Mn)", "starting_structure": "a calculated one from the Alexandria database"}, "values": {"conductivity_W_per_m_K": 2.9, "conductivity_by_axis_W_per_m_K": {"a": 3.1, "b": 3.1, "c": 2.5}, "isotopically_pure_conductivity_W_per_m_K": 2.9, "conductivity_in_100_nm_grains_W_per_m_K": 2.3, "conductivity_by_axis_within_one_100_nm_grain_W_per_m_K": {"a": 2.6, "b": 2.6, "c": 1.9}, "frequency_below_which_heat_is_carried_in_100_nm_grains_cm-1": {"50%": 67, "90%": 164}, "percent_of_heat_by_the_lowest_three_branches_in_100_nm_grains": 79, "lattice_thermal_diffusivity_mm2_per_s": 1.3, "isochoric_heat_capacity_MJ_per_m3_K": 2.33, "heat_carriers": {"median_free_path_nm": 14, "median_speed_km_per_s": 2.5, "median_lifetime_ps": 5.5, "percent_of_heat_capacity_that_carries_half_the_heat": 1.4}, "frequency_below_which_heat_is_carried_cm-1": {"50%": 62, "90%": 150}, "percent_of_heat_by_frequency_cm-1": {"0 to 50": 34, "50 to 100": 49, "100 to 150": 7, "150 to 200": 4, "200 to 250": 1, "250 to 300": 2, "over 300": 3}, "percent_of_heat_by_branch": {"1": 24, "2": 27, "3": 33, "4": 3, "5": 1, "6": 2, "7 to 27": 11}, "modes_that_carry_the_most_heat": [{"branch": 3, "at": "q = (1/11, 0, 0)", "equivalent_wavevectors": 6, "frequency_cm-1": 43, "speed_km_per_s": 6.1, "lifetime_ps": 17, "percent_of_heat": 7.2}, {"branch": 3, "at": "q = (1/11, 0, 1/9)", "equivalent_wavevectors": 12, "frequency_cm-1": 53, "speed_km_per_s": 5.5, "lifetime_ps": 8.3, "percent_of_heat": 5.3}, {"branch": 2, "at": "q = (1/11, 0, 1/9)", "equivalent_wavevectors": 12, "frequency_cm-1": 28, "speed_km_per_s": 2.9, "lifetime_ps": 22, "percent_of_heat": 3.9}, {"branch": 1, "at": "q = (1/11, 0, 1/9)", "equivalent_wavevectors": 12, "frequency_cm-1": 25, "speed_km_per_s": 3.2, "lifetime_ps": 16, "percent_of_heat": 3.5}, {"branch": 3, "at": "q = (0, 0, 1/9)", "equivalent_wavevectors": 2, "frequency_cm-1": 32, "speed_km_per_s": 4.6, "lifetime_ps": 33, "percent_of_heat": 3.1}, {"branch": 3, "at": "q = (1/11, 1/11, 0)", "equivalent_wavevectors": 6, "frequency_cm-1": 72, "speed_km_per_s": 5.3, "lifetime_ps": 8.4, "percent_of_heat": 2.1}, {"branch": 2, "at": "q = (1/11, 0, 0)", "equivalent_wavevectors": 6, "frequency_cm-1": 23, "speed_km_per_s": 3.3, "lifetime_ps": 14, "percent_of_heat": 1.8}, {"branch": 3, "at": "q = (1/11, 0, 2/9)", "equivalent_wavevectors": 12, "frequency_cm-1": 71, "speed_km_per_s": 4.0, "lifetime_ps": 6.5, "percent_of_heat": 1.7}], "heat_capacity_weighted_anharmonic_linewidth_percent_of_frequency": 2.3, "cubic_forces_at_classical_thermal_displacements_percent_of_harmonic": 19, "four_phonon_percent_of_heat_carrying_phonons_scattering": 5, "tunnelling_percent_of_conductivity": 6}, "ground_state": {"method": "r²SCAN+U", "program": "dft", "energy_above_hull_meV_per_atom": 128, "magnetic_order": "ferromagnetic"}, "notes_on_the_results": {"notes": ["In r²SCAN+U the crystal has no gap, or one of under 0.1 eV. Heat that electrons carry, which is most of a good metal's, is left out, and so is their scattering of phonons. In our test, InAs, InSb and black phosphorus, whose calculated gaps are under 0.1 eV, came within 13% of their measured conductivities. Cu, TiC and θ-TaN came within 15% of the lattice's part in published calculations that have that scattering, but W was 4 times as high. Al was about 2 to 3.5 times as high as published even without it. TiN, HfN, TaC and NbC, which were checked for their high values, were 4 to 9 times as high as published lattice parts.", "The conductivity would be 5% higher without four-phonon scattering, and unchanged in the relaxation-time approximation.", "Our own correction for the longest sound waves, which phono3py's mesh samples poorly, gives 11% of the conductivity.", "The grains' walls are taken to scatter every phonon. The conductivity in grains includes 0.17 W/(m K) of tunnelling, which was calculated again with the walls' scattering added to the modes' widths. The values by axis within one grain include tunnelling.", "Tunnelling isn't calculated again for the mean values without four-phonon scattering and with one isotope of each element, but is held at 0.16 W/(m K).", "By the fitted force constants, the lowest optical mode at Γ is 123 cm⁻¹, moving the atoms mostly perpendicular to c, with 75% of its kinetic energy on Sr and 13% on Sb; and the lowest mode of the waves that double the cell, at L, is 41 cm⁻¹, moving the atoms mostly perpendicular to c, with 42% of its kinetic energy on Sr, 25% on Sb and 24% on O. A mode can be low because its atoms are heavy, so these shares needn't show which atom is held most loosely.", "A separate calculation of its harmonic spectrum, by frozen waves, found no imaginary mode at its own wavevectors.", "The remaining notes are on the crystal's structure and ground state.", "The Mn ions lie on a symmetry axis and, by a rough count from the net moment, may have their d level partly filled. Uniform strains that split it led to no clearly lower state, but no run started from a Jahn–Teller distortion that alternates from ion to ion. So r²SCAN+U could have missed a gap that needs such a distortion, or an order of the orbitals or charges.", "The crystal comes out as a metal with its U, which suits insulators: a U favours moments, and an order of charges or orbitals that would open a gap can be missed."]}, "run_times": {"this_property": ["Drawing of randomly displaced supercells: 1 s on 4 vCPUs (AMD EPYC).", "r²SCAN+U single point, 162 runs (spin-polarised): from 16 s (27 atoms, 50 k-points) to 3.7 min (45 atoms, 50 k-points) on 16 vCPUs, summing to 2.2 h.", "phono3py and FourPhonon, phonon Boltzmann transport with three-phonon scattering and randomly sampled four-phonon processes, after a fit of force constants to given forces (9 atoms, 1,089 three-phonon q-points): 4.7 min on 16 vCPUs (AMD EPYC).", "Together these used 36 vCPU-hours."]}}